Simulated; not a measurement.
{"formula": "ZnO", "space_group": "F-43m", "property": "point defect", "of": {"defect": "F on O's site"}, "method": {"name": "HSE06 supercell at one k-point, with the atoms held where r²SCAN left them after a search in PBEsol, and corrected for its size", "program": "VASP 6.6.1, with our DFT code for the band gap and the permittivities, and pydefect 0.10.1 for the correction", "known_error": "Twenty donors' levels were 0.13 eV from measured ones on average, but the eight deeper than 0.1 eV were 0.3 off and the worst 1.2."}, "notes": ["Charges from +1 to −1 were calculated, in a supercell of 54 atoms whose images lie 9.7 Å apart. There, at one mean-value k-point, away from Γ, VASP relaxed seven defect structures with PBEsol, and then, with r²SCAN, the best at each charge that the defect held. A relaxation stops, often at its first step in the second functional, once it is predicted to gain under 4 meV more in the first or 8 meV in the second, and that gain is counted. One that runs out of steps may have up to 50 meV left. The size correction (after Kumagai and Oba) uses a static permittivity of 9.3.", "Only the nearest neighbours are listed, so longer bonds may be left out.", "The remaining notes are on the crystal's structure and ground state.", "A real form can lie above another if it is made at high pressure or temperature. DFT can also misrank two forms, as r²SCAN puts rutile above anatase, and hcp Co above bcc.", "The gap of an oxide of Zn, Cd, In or tetravalent Sn in r²SCAN is often half the real one."], "caution": "Some of these results are doubtful; see the notes after them.", "values": {"host_band_gap_eV": 2.4, "stable_charges": [1, 0], "further_charges_may_be_stable": true, "transition_levels": [{"charges": "+1/0", "above_valence_band_eV": 2.37, "below_conduction_band_eV": 0.03, "kind": "shallow donor"}]}, "structure": {"cell": {"a": 4.553}, "sites": [["Zn", "4a", 0, 0, 0], ["O", "4c", 0.25, 0.25, 0.25]], "relaxed_in": "r²SCAN", "starting_structure": "a calculated one from the Materials Project"}, "ground_state": {"method": "r²SCAN", "program": "our DFT code", "energy_above_hull_meV_per_atom": 9, "magnetic_order": "none"}, "notes_on_the_results": {"notes": ["VASP then ran HSE06 on two of the defect's structures and on the perfect cell, with the atoms held. Those are the states that were stable in r²SCAN or might become so, and the hybrid hasn't tested any other charge. The valence-band top is the perfect cell's highest level, moved by r²SCAN's step from its k-point to the true top, and the gap of 2.4 eV is HSE06's by our DFT code.", "As the Fermi level rises through the gap, the defect's charge goes from +1 to 0. (+1/0) is shallow: no deeper state of its electron was found, and a hydrogen-like model with a calculated band mass of 0.19 free-electron masses binds it by roughly 0.031 eV. No negative state was found to be stable in the gap.", "Counting from the valence-band top, the study from r²SCAN's energies, in the same gap, has (+1/0) shallow, about 0.031 eV from the conduction-band bottom by a hydrogen-like model.", "At a charge of +1, it has 4 Zn at 2.16 Å, where O had 4 Zn at 1.97 Å.", "In HSE06 some of the charge is in a band at a charge of 0, so that state is left out.", "At a charge of −1 the extra electrons spread widely from each of the search's usual starting structures that settled in PBEsol, whose conduction band lies too low. So three distorted starting structures were relaxed again at a k-point where that band lies 0.98 eV higher. None gave a settled structure with those electrons localised in the gap. A DX centre isn't ruled out.", "These further numbers aren't settled. A state at a charge of 0 isn't counted, since some of the charge is in a band. If it is counted, then by HSE06's own states, at +1 and 0, (+1/0) lies 0.73 eV inside the conduction band. The energy of so spread an electron depends on the cell. At its one k-point, the perfect crystal's lowest empty level lies 1.24 eV above the conduction-band bottom, and the electron gains up to 0.21 eV by exchange with itself.", "A shallow level's depth isn't the hybrid's own, since the model takes its mass and permittivity from the study in r²SCAN. HSE06 often makes so wide a gap too narrow, by a few tenths of an eV or, in the widest, by over 2 eV, so levels may lie further from one edge or both than is given, and one just inside the true gap may be missed.", "The remaining notes are on the crystal's structure and ground state.", "The crystal lies 9 meV per atom above another structure of this formula, a measured one (COD 2300450) in space group P6_3mc."]}, "run_times": {"this_property": ["Our DFT code, r²SCAN single point (2 atoms, 7×7×7 k-mesh): 4 s on 4 vCPUs (AMD EPYC).", "Our DFT code, HSE06 single point (2 atoms, 9×9×9 k-mesh): 6 s on 16 vCPUs (AMD EPYC).", "Our DFT code, r²SCAN single point with band energies (2 atoms, 9×9×9 k-mesh, bands at 4 k-points): 6 s on 4 vCPUs (Intel Xeon).", "Our DFT code, r²SCAN DFPT Γ-point phonons, permittivity and Born charges with their ground state (2 atoms, 10×10×10 k-mesh, further k-points of its own for the field's response): 13 s on 4 vCPUs (AMD EPYC).", "pydefect, finite-size charge corrections, 7 runs: 2 to 3 s each on 4 vCPUs (AMD EPYC), summing to 16 s.", "Its runs, timed or not, include those on the perfect crystal, and the semilocal search for the defect's structures."]}}